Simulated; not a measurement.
{"formula": "C12H13N3S", "space_group": "P-1", "property": "orbital make-up of the electronic states", "method": {"name": "r²SCAN+rVV10, with Löwdin's projections of the states", "program": "our DFT code", "known_error": "In our tests on 61 crystals, our DFT code and VASP agreed within 0.05 eV on a centre and 1 point on a share nine times in ten, but another choice of orbitals often changes a share by 10 to 60% of itself, and typically moves a centre by 0.1 eV, or by 0.3 for an early metal's d and 0.7 for a metal's p."}, "notes": ["Our DFT code projects the states on free atoms' orbitals, made orthogonal by Löwdin's method, and our own script averages over energy, so counts and shares are approximate.", "A shell's centre is the mean energy of the middle 80% of its filled states, over all its element's atoms, and its marks are the means around their 10% and 90% points. Its count includes its share of the bonds, so a formally empty shell has one too.", "What a shell has below the lowest energy that is counted, as in the 2s bands of N, O and F, is left out, so its count can be short.", "Energies are from the valence-band top, and states are counted down to −12 eV. A shell may have gaps between its marks, so its centre is a mean and needn't be a level. Weight in a distant band can pull a mark far out, and the centre too.", "The shares of the highest filled and the lowest empty state are means over any states that are degenerate with them. Those within 0.3 eV can differ, since a flatter band nearby can outweigh that state.", "The rest of the states lies in shells that aren't named, such as most elements' outer s, or in no orbital, as between the atoms.", "The remaining notes are on the crystal's structure and ground state.", "In a crystal of molecules, the gap in r²SCAN+rVV10 was typically 35 to 45% narrower than by G₀W₀ in our tests."], "values": {"filled_shells": {"C 2p": {"electrons_per_atom": 2.8, "centre_eV": -5.29, "lower_mark_eV": -9.2, "upper_mark_eV": -1.7}, "H 1s": {"electrons_per_atom": 0.6, "centre_eV": -6.0, "lower_mark_eV": -9.2, "upper_mark_eV": -3.7}, "N 2p": {"electrons_per_atom": 3.0, "centre_eV": -4.76, "lower_mark_eV": -9.9, "upper_mark_eV": -1.6}, "S 3p": {"electrons_per_atom": 3.8, "centre_eV": -3.16, "lower_mark_eV": -6.9, "upper_mark_eV": -0.2}}, "shares_within_0.3_eV_of_the_valence_band_top_percent": {"C 2p": 51, "S 3p": 32, "N 2p": 13, "H 1s": 3, "the rest": 1}, "shares_within_0.3_eV_of_the_conduction_band_bottom_percent": {"C 2p": 69, "N 2p": 25, "H 1s": 1, "the rest": 5}, "shares_of_the_highest_filled_state_percent": {"C 2p": 49, "S 3p": 36, "N 2p": 10, "H 1s": 4, "the rest": 1}, "shares_of_the_lowest_empty_state_percent": {"C 2p": 67, "N 2p": 25, "H 1s": 1, "S 3p": 1, "the rest": 6}}, "structure": {"cell": {"a": 5.941, "b": 7.135, "c": 13.182, "alpha": 100.16, "beta": 92.89, "gamma": 92.93}, "sites": [["C", "2i", 0.0188, 0.2231, 0.3189], ["C", "2i", 0.0314, 0.2355, 0.4295], ["C", "2i", 0.1158, 0.839, 0.9074], ["C", "2i", 0.1179, 0.3389, 0.7782], ["C", "2i", 0.1909, 0.2669, 0.2627], ["C", "2i", 0.2116, 0.2449, 0.5015], ["C", "2i", 0.2223, 0.2527, 0.6913], ["C", "2i", 0.2272, 0.3507, 0.8749], ["C", "2i", 0.4208, 0.3421, 0.3079], ["C", "2i", 0.4311, 0.1754, 0.7002], ["C", "2i", 0.4382, 0.2772, 0.885], ["C", "2i", 0.4614, 0.8112, 0.2025], ["H", "2i", 0.0437, 0.601, 0.2307], ["H", "2i", 0.1457, 0.825, 0.7182], ["H", "2i", 0.1357, 0.8552, 0.9912], ["H", "2i", 0.1521, 0.9773, 0.8854], ["H", "2i", 0.148, 0.4199, 0.9428], ["H", "2i", 0.2323, 0.7367, 0.8724], ["H", "2i", 0.2987, 0.8716, 0.1959], ["H", "2i", 0.3921, 0.2477, 0.4957], ["H", "2i", 0.4066, 0.4571, 0.3737], ["H", "2i", 0.5199, 0.3991, 0.2515], ["H", "2i", 0.4784, 0.7122, 0.039], ["H", "2i", 0.5109, 0.1079, 0.6323], ["H", "2i", 0.4853, 0.7682, 0.6643], ["N", "2i", 0.1118, 0.7582, 0.4203], ["N", "2i", 0.1154, 0.248, 0.5926], ["N", "2i", 0.1628, 0.767, 0.5181], ["S", "2i", 0.1715, 0.2468, 0.1285]], "relaxed_in": "r²SCAN+rVV10", "starting_structure": "a measured one from the Crystallography Open Database"}, "ground_state": {"method": "r²SCAN+rVV10", "program": "our DFT code", "energy_above_hull_meV_per_atom": 236, "magnetic_order": "none"}, "run_times": {"this_property": ["Our DFT code, r²SCAN+rVV10 single point with density of states (58 atoms, 60 k-points, 400-point k-mesh for the density of states): 2.8 min on 16 vCPUs (Intel Xeon)."]}}